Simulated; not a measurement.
{"film": "amorphous In–Ga–Zn oxide (In:Ga:Zn = 5:1:6)", "defect": "two H in an oxygen vacancy", "method": "Plane-wave PAW DFT in VASP 6.6.1, with the potentials In_d, Ga_d_GW, Zn, O and H, at 450 eV, in a periodic amorphous cell of about 72 metal atoms, made self-consistent at the one k-point (¼, ¼, ¼). Each run begins with a rough one in PBEsol, which in a charged cell gives a BRMIX warning, as it starts from neutral atoms. Every run is a single point at a structure that r²SCAN relaxed in our DFT code, in a cell that a learned potential had quenched. A defect's structure is a minimum from a search about one site. It needn't be the lowest there, nor its charge the stable one. The cell has one defect for about 100 O, and a uniform background cancels any charge. Its O are matched to the perfect film's by the least movement, which also names any vacant site, and a distance from the defect is from the nearest of that site and its H. r²SCAN and LAK are meta-GGAs, and HSE06 is a screened hybrid. A hyperfine coupling, as ESR or ENDOR sees it, is between the cell's one unpaired electron and a nucleus, with the atoms at rest, scalar relativity and no spin–orbit coupling. It has an isotropic (Fermi contact) part and a dipolar one, and its principal values include both. The core's polarisation is included for O, and left out for the metals. The nuclear g-factors are 5.586 for ¹H, −0.758 for ¹⁷O, 1.231 for ¹¹⁵In, 1.344 for ⁶⁹Ga and 0.350 for ⁶⁷Zn, from PySCF's table. An atom's spin is that within its own sphere, so the atoms' spins add up to less than one, and H's small sphere holds only about 37% of a neutral H atom's. The spread is the share of the atoms over which the spin lies, by the participation ratio of their spins' sizes. The pattern's standard deviation is that in field of all the ESR lines together, resolved splittings included, from the couplings of all the cell's In, Ga and H, taken as those isotopes, over all directions, at a g of 2 and in a much greater field. It isn't one line's width, and where one nucleus gives most of it, ESR may see separate lines. In, Ga and Zn count as bonded to O within 2.65, 2.35 and 2.5 Å, and to H within 2.45, 2.2 and 2.25, and H to O within 1.3.", "film's_making": "The film is modelled by 7 cubic, periodic and stoichiometric cells of 162 atoms, with no surface and no hydrogen of their own. A learned potential cooled each from a melt, at 10 K/ps from 1,900 to 700 K, at no pressure. 1 more of this film's cells was dropped for beginning to crystallise. r²SCAN relaxed the cells to zero pressure, though a cube keeps a shear stress of about 1 GPa, and aged them: it put a vacancy (neutral, and +2) or a proton at each O, or a hydride beside each metal atom, relaxed, undid that and relaxed again, and kept any form that was over 0.04 eV lower with no O–O or metal–metal bond. A wider search can still find lower ones. A sputtered or ALD film isn't made so, and its structure may differ.", "known_errors": "Such a form is almost never the stable one, and many sites have none. Of about 2,100, 99% lay over the mean of the two neighbouring charges in HSE06, and a neutral H atom by 1.7 to 3.2 eV. In eight small radicals in r²SCAN, each element's largest principal values were on average within 3% of those of PySCF with all electrons. In another, whose spin lies in a p orbital of O, r²SCAN's isotropic part there was 50% too large, and HSE06's 4%. At a Zn with spin in its d shell, the core's term that is left out can exceed the isotropic coupling. In six defects' cells in r²SCAN, four k-points moved the largest isotropic coupling by at most 3%, though in three the gap closed, so a larger cell, which wasn't tried, might not hold the electron so. LAK's and HSE06's values are at r²SCAN's structure, and would differ at their own. No second code has repeated a film.", "lab_check": "Against the largest principal values at ten nuclei, of interstitial Zn in ZnSe, H in CaF₂, muonium in MgO and the radicals ZnH, GaO and InO, HSE06's median miss was 5%, with eight within 30%, which passes our bars of 15% and three quarters. r²SCAN's was 5%, and LAK's 6%. But the only Ga and In among them, in GaO and InO, were 46 and 68% too small in HSE06, 30 and 44% in r²SCAN, and 10 and 12% in LAK. We found no measured coupling of a vacancy, or in a film.", "series": "Hyperfine couplings: pairs of H in oxygen vacancies in amorphous In–Ga–Zn oxide (In:Ga:Zn = 5:1:6)", "cell": {"name": "cell 7, site 121", "atoms_with_no_defect": "In30 Ga6 Zn36 O90", "side_Å": 12.73, "film's_density_g/cm³": 6.14}, "charge": "+1", "hydrogen_is": "one H on metal and a hydroxyl", "metals_about_the_vacant_site_in_the_perfect_film": "In2Ga", "atoms_within_4_Å_of_the_defect_or_described_below,_by_their_numbers_in_this_cell,_xyz_in_Å": "the vacant site: -0.27 0.02 0.17; H 161: 0.00 0.00 0.00; H 162: -2.33 1.26 0.74; O 75: -3.01 1.88 1.05; Ga 32: 1.00 0.23 -1.20; In 1: -2.35 -0.99 -0.37; In 9: 0.32 1.08 2.37; Zn 56: -3.60 3.07 -0.52; O 120: -0.28 2.77 1.45; O 83: 1.75 -0.36 2.03; In 29: -2.02 3.70 2.10; O 119: 0.74 1.93 -1.93; In 5: -4.89 0.89 1.94; O 135: 2.79 0.02 -0.60; O 113: -1.10 -2.22 -1.51; Zn 63: 2.49 -1.54 0.70; O 82: 0.99 -0.71 -2.80; O 156: -2.40 -1.87 1.53; O 117: -3.69 0.09 3.40; O 121: -3.27 4.58 0.62; Zn 64: -2.04 -1.11 3.27; O 136: 1.95 -2.79 -0.80; O 134: -5.54 -0.10 0.25; O 79: -0.37 -0.36 3.74; Zn 43: 3.32 1.55 0.44; O 142: -2.88 3.27 -2.31; O 153: -5.37 2.91 2.04; O 84: -5.19 2.43 -1.30; O 94: -2.86 3.40 3.93; O 95: -2.97 0.32 -3.02; In 17: 0.03 -3.83 -0.92; Zn 68: -0.78 -1.88 -3.39; Ga 34: -2.20 -3.68 1.81", "electrons": "one more than O²⁻, OH⁻, H⁻ and H₂ need", "spin's_spread": {"r²SCAN": 0.026, "LAK": 0.026, "HSE06": 0.022}, "atom_with_the_most_spin_in_its_sphere": {"r²SCAN": "In 1", "LAK": "In 1", "HSE06": "In 1"}, "nuclei,_which_are_any_H_and_the_atoms_with_the_most_spin_or_contact_density": [{"nucleus": "¹H of atom 161", "neighbours_(and_how_many_O_each_metal_has)": "Ga at 1.58 Å (3 O); nearest O at 2.71 and 2.82 Å", "spin_in_s,_p_and_d": {"r²SCAN": "0.009 0.002 0.000", "LAK": "0.009 0.002 0.000", "HSE06": "0.008 0.002 0.000"}, "isotropic_coupling_MHz": {"r²SCAN": 37.3, "LAK": 36.8, "HSE06": 31.5}, "principal_values_MHz": {"r²SCAN": [31.9, 32.9, 46.9], "LAK": [31.4, 32.4, 46.6], "HSE06": [25.8, 26.9, 41.8]}}, {"nucleus": "¹H of atom 162", "neighbours_(and_how_many_O_each_metal_has)": "nearest O at 0.972 and 2.65 Å; its O has Zn at 2.05 Å (4 O), In at 2.30 Å (5 O), In at 2.33 Å (5 O)", "spin_in_s,_p_and_d": {"r²SCAN": "-0.003 0.008 0.000", "LAK": "-0.005 0.011 0.000", "HSE06": "-0.003 0.007 0.000"}, "isotropic_coupling_MHz": {"r²SCAN": -16.1, "LAK": -21.4, "HSE06": -15.9}, "principal_values_MHz": {"r²SCAN": [8.5, -25.3, -31.4], "LAK": [6.6, -32.1, -38.8], "HSE06": [7.9, -24.7, -30.8]}}, {"nucleus": "¹¹⁵In of atom 1", "neighbours": "O at 2.09, 2.10 and 2.13 Å; nearest metal Zn at 3.06 Å", "from_the_defect_Å": 2.38, "in_the_perfect_film": "O at 2.10, 2.11, 2.16, 2.16 and 2.23 Å; nearest metal Zn at 3.22 Å", "moved_from_there_Å": 0.28, "spin_in_s,_p_and_d": {"r²SCAN": "0.204 0.111 -0.007", "LAK": "0.215 0.116 -0.011", "HSE06": "0.236 0.108 -0.002"}, "isotropic_coupling_MHz": {"r²SCAN": 6473, "LAK": 6786, "HSE06": 6739}, "principal_values_MHz": {"r²SCAN": [6368, 6371, 6682], "LAK": [6671, 6676, 7011], "HSE06": [6628, 6632, 6957]}}, {"nucleus": "¹⁷O of atom 156", "neighbours_(and_how_many_O_each_metal_has)": "Ga at 1.84 Å (4 O), Zn at 1.93 Å (4 O), In at 2.10 Å (3 O)", "from_the_defect_Å": 3.16, "in_the_perfect_film": "Ga at 1.82 Å (4 O), Zn at 1.93 Å (4 O), In at 2.10 Å (5 O)", "moved_from_there_Å": 0.07, "spin_in_s,_p_and_d": {"r²SCAN": "0.008 0.048 0.000", "LAK": "0.008 0.051 0.000", "HSE06": "0.009 0.048 0.000"}, "isotropic_coupling_MHz": {"r²SCAN": -76, "LAK": -77, "HSE06": -81}, "principal_values_MHz": {"r²SCAN": [-67, -67, -95], "LAK": [-68, -68, -95], "HSE06": [-71, -71, -100]}}, {"nucleus": "¹⁷O of atom 75", "neighbours_(and_how_many_O_each_metal_has)": "Zn at 2.05 Å (4 O), In at 2.30 Å (5 O), In at 2.33 Å (5 O); H at 0.972 Å", "from_the_defect_Å": 0.97, "in_the_perfect_film": "Zn at 1.94 Å (4 O), In at 2.11 Å (5 O), In at 2.15 Å (5 O)", "moved_from_there_Å": 0.99, "spin_in_s,_p_and_d": {"r²SCAN": "0.004 0.039 0.000", "LAK": "0.004 0.047 0.000", "HSE06": "0.004 0.035 0.000"}, "isotropic_coupling_MHz": {"r²SCAN": -36.5, "LAK": -37.2, "HSE06": -37.0}, "principal_values_MHz": {"r²SCAN": [-28.1, -28.4, -53.2], "LAK": [-27.9, -28.4, -55.3], "HSE06": [-29.0, -29.2, -52.8]}}, {"nucleus": "⁶⁹Ga of atom 32", "neighbours": "O at 1.85, 1.86 and 1.91 Å; H at 1.58 Å; nearest metal In at 2.99 Å", "from_the_defect_Å": 1.58, "in_the_perfect_film": "O at 1.82, 1.86, 1.87 and 1.91 Å; nearest metal In at 3.00 Å", "moved_from_there_Å": 0.08, "spin_in_s,_p_and_d": {"r²SCAN": "0.012 0.015 0.002", "LAK": "0.013 0.016 0.002", "HSE06": "0.012 0.014 0.002"}, "isotropic_coupling_MHz": {"r²SCAN": 223, "LAK": 239, "HSE06": 221}, "principal_values_MHz": {"r²SCAN": [213, 214, 243], "LAK": [229, 229, 260], "HSE06": [211, 212, 240]}}, {"nucleus": "⁶⁹Ga of atom 34", "neighbours": "O at 1.84, 1.85, 1.86 and 1.87 Å; nearest metal Zn at 2.96 Å", "from_the_defect_Å": 4.48, "in_the_perfect_film": "O at 1.82, 1.85, 1.86 and 1.87 Å; nearest metal Zn at 2.94 Å", "moved_from_there_Å": 0.03, "spin_in_s,_p_and_d": {"r²SCAN": "0.004 0.004 0.001", "LAK": "0.004 0.004 0.001", "HSE06": "0.004 0.004 0.001"}, "isotropic_coupling_MHz": {"r²SCAN": 79.0, "LAK": 73.0, "HSE06": 73.4}, "principal_values_MHz": {"r²SCAN": [75.5, 75.9, 85.6], "LAK": [69.2, 69.6, 80.2], "HSE06": [69.8, 70.2, 80.1]}}, {"nucleus": "¹¹⁵In of atom 17", "neighbours": "O at 2.01, 2.06, 2.19, 2.20 and 2.40 Å; nearest metal In at 3.17 Å", "from_the_defect_Å": 3.94, "in_the_perfect_film": "O at 2.00, 2.08, 2.18, 2.22 and 2.39 Å; nearest metal In at 3.09 Å", "moved_from_there_Å": 0.08, "spin_in_s,_p_and_d": {"r²SCAN": "0.003 0.001 0.000", "LAK": "0.002 0.001 0.000", "HSE06": "0.003 0.001 0.000"}, "isotropic_coupling_MHz": {"r²SCAN": 82.8, "LAK": 65.6, "HSE06": 77.5}, "principal_values_MHz": {"r²SCAN": [80.8, 81.5, 86.2], "LAK": [63.6, 64.2, 69.1], "HSE06": [75.3, 75.9, 81.2]}}], "ESR_pattern's_standard_deviation_mT": {"whole": {"r²SCAN": 664.6, "LAK": 696.6, "HSE06": 691.8}, "without_the_nucleus_that_adds_most": {"r²SCAN": 16.4, "LAK": 14.5, "HSE06": 15.0}}, "run_times": ["r²SCAN single point with spin, and hyperfine couplings, in VASP (163 atoms): 2,562 s on 16 vCPUs (AMD EPYC).", "LAK single point with spin, and hyperfine couplings, in VASP (163 atoms): 1,923 s on 16 vCPUs (AMD EPYC).", "HSE06 single point with spin, and hyperfine couplings, in VASP (163 atoms): 3,970 s on 32 vCPUs (Intel Xeon)."]}